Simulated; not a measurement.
{"formula": "Cs3KPo2O6", "space_group": "P-3m1", "property": "refractive index and optical absorption", "method": {"name": "r²SCAN+rVV10 by independent particles, moved to HSE06's gap, without excitons, local fields, phonons or spin–orbit coupling", "program": "dft", "known_error": "In our tests on 54 crystals with direct gaps over 1.2 eV, it missed the refractive index measured below the gap by 3% on average, while Abbe numbers were about a quarter too high, and absorption near the edge was often only half the measured."}, "notes": ["If p, d or f levels of Po form a band edge, spin–orbit coupling mixes them, which can brighten a weak or forbidden transition, though not one that parity forbids.", "The remaining notes are on the crystal's structure and ground state.", "Nearly all the compounds of Po from which the hull is built are copies of like elements' compounds, so a missing competing phase is likelier than usual."], "caution": "Some of these results are doubtful; see the notes after them.", "values": {"refractive_index_at_long_wavelengths": 1.81, "electronic_permittivity": 3.27, "refractive_index_at_589_nm": 1.85, "refractive_index_at_589_nm_by_polarisation": {"across c": 1.88, "along c": 1.79}, "birefringence_at_long_wavelengths": 0.075, "birefringence_at_589_nm": 0.087, "abbe_number": 26, "onset_of_direct_absorption_at_1_per_μm_eV": 4.49, "onset_above_band_gap_eV": 0.18, "onset_of_direct_absorption_at_10_per_μm_eV": 4.59, "direct_absorption_at_589_nm_per_μm": 0, "efficiency_of_an_ideal_solar_cell_0.5_μm_thick_by_direct_absorption_percent": 0.0}, "structure": {"cell": {"a": 6.632, "c": 7.8}, "sites": [["Cs", "1a", 0, 0, 0], ["Cs", "2d", "1/3", "2/3", 0.3683], ["K", "1b", 0, 0, 0.5], ["Po", "2d", "1/3", "2/3", 0.8376], ["O", "6i", 0.183, 0.817, 0.7178]], "relaxed_in": "r²SCAN+rVV10", "starting_structure": "a guess, made by putting other elements into another crystal's structure, with its cell estimated from like compounds, by learned potentials and a fit to DFT's volumes"}, "ground_state": {"method": "r²SCAN+rVV10", "program": "dft", "energy_above_hull_meV_per_atom": 22, "magnetic_order": "none"}, "notes_on_the_results": {"notes": ["Every transition is moved up by 0.91 eV, which makes the least direct gap 4.47 eV, as in HSE06. The band gap in HSE06 is 4.31 eV, and without phonons nothing is absorbed between the two.", "The transition across r²SCAN+rVV10's least direct gap, at K, is weak: its Kane energy 2|p|²/m is 0.14 eV, as a mean over polarisations (0.00 across c and 0.41 along c). The first transition at that point whose mean Kane energy is 1 eV or more lies 2.19 eV higher.", "Up to 11 eV, the mean ε₂, smoothed by 0.1 eV, has 6 peaks, of which the lowest in energy and the most prominent are 2.6 at 4.8 eV, 4.3 at 7.6 eV, 3.8 at 8.4 eV and 3.2 at 9.6 eV.", "Spin–orbit coupling, which is left out, narrows the least direct gap by 0.18 eV, and may move the onsets by as much.", "The onsets share the error of HSE06's gap. In our tests on crystals other than halides to which it gave 4 to 6 eV, HSE06 missed 14 measured band gaps by 0.4 eV on average, nearly always too narrow, and 28 edges of absorption by as much, either way.", "The remaining notes are on the crystal's structure and ground state.", "Spin–orbit coupling narrows the gap in r²SCAN+rVV10 little, if at all. In our tests on such compounds of Pb, Bi or Po, that gap was typically 20 to 30% narrower than HSE06's, which may itself be too wide."]}, "run_times": {"this_property": ["HSE06 single point with band energies (12 atoms, 18 k-points, bands at 3 k-points): 15 s on 16 vCPUs (Intel Xeon).", "r²SCAN+rVV10 single point with independent-particle optics, 2 runs (12 atoms, 72 k-points): 31 s (1 k-point for the optics, 28 empty bands) and 4.9 min (55 empty bands, k·p interpolation between the k-points) on 4 vCPUs (Intel Xeon).", "Together these used 26 vCPU-minutes."]}}